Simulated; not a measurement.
{"fragment": "Ta(CH2)(CH3)", "formula": "TaC2H5", "face": "ε-TaN(10-11)", "about": "Part of a network of reactions for the thermal atomic layer deposition of TaN on itself. The slab was cut from the crystal at rev-vdW-DF2's lattice (a = 5.210, c = 2.913 Å), and is 9.2 Å thick, with its lowest 58% of atoms held and N outermost. In rev-vdW-DF2 it had the lowest surface energy of 12 endings with the film's own formula, of 4 low-index faces that aren't polar, each in its smallest cell. In rev-vdW-DF2's tests of this slab with Cl, CO and an adatom, a finer k-mesh than the energies' moved an energy of adsorption by up to 0.02 eV (0.7%), a wider cell (where the site was the same) by 0.006 eV (0.3%), and more held layers by 0.03 eV (1.1%), where the percentages are of those energies' mean size. Vibrations are taken on a rigid slab, so by the reduced mass the stretch of a bond to one of its N, other than H's, can be a quarter or more too low. The film is taken to be this form of the crystal, though it may grow in another, or be amorphous.", "method": "Plane-wave PAW DFT. rev-vdW-DF2 made the structures and vibrations, from starts that learned potentials proposed, and r²SCAN+rVV10, optB88-vdW and RPBE are single points on those structures. optB88-vdW is close kin to rev-vdW-DF2, so their agreement shows little, and RPBE has no dispersion, so it binds large fragments too weakly. A star marks what is adsorbed. Each fragment is alone in its cell on a clean face, where a film that grows is crowded and rough. Energies are electronic, with no zero-point energy unless they say so. The slab is Ta48N48, with its lowest 56 atoms held, in a cell of 1.12 nm² by 25 Å, with a dipole correction. Its k-mesh is 2×2 shifted for structures and 3×3 shifted for energies, which are extrapolated from a Gaussian smearing of 0.2 eV. Each energy had a search for lower electronic states. rev-vdW-DF2's also tested for a magnet, and the other methods have spin only where it found one. Free molecules and solids were relaxed in rev-vdW-DF2 too, in cells and meshes of their own, and each method has one cutoff for them and the slab. Atoms count as bonded within 1.22 times the sum of their covalent radii plus 0.1 Å, and hollows of different stacking aren't told apart. Wavenumbers are with the slab held still, so by the reduced mass the stretch of a bond to one of its atoms is too low, by up to about half where that atom is much the lighter.", "search": "The learned potential PET-MAD relaxed 112 starts, which were made by docking it at random sites. It then tried 64 changes to the lowest. Another learned potential relaxed 144 more starts. DFT relaxed 4 of the proposed structures.", "known_errors": ["Against 9 binding energies of H, O and small molecules on Ru, Rh and Ir, derived from measurements, the mean absolute error was 0.33 eV (29% of the mean size) in rev-vdW-DF2, 0.49 (43%) in r²SCAN+rVV10, 0.33 (29%) in optB88-vdW and 0.29 (25%) in RPBE. In rev-vdW-DF2, all of them were too strong. RPBE's error is mostly that of NH₃ and two alkanes, which it binds too weakly or not at all. In rev-vdW-DF2, 7 differences between them of over 0.2 eV (0.61 on average) were 25% off, and 100% had the right sign. So rev-vdW-DF2 missed our pass mark (0.2 eV and 25%, with differences under 50% off and 85% right in sign). Trends between faces are barely tested. No measured case had a halogen, a precursor or a large ligand, or was on Mo or a compound.", "In all 26 whole reactions that were checked against tabulated enthalpies (of metal halides, carbonyls and RuO₄), all four methods put the way from the gaseous precursor to the film too far uphill, by a mean 1.6 to 1.9 eV a molecule (47% to 57% of the mean size). Their spread doesn't show this error, and how it's shared among the steps is unknown.", "A random 75 early fragments were searched again, about three times as hard and from another seed. In rev-vdW-DF2 that found a state over 0.1 eV lower (3% of a mean formation energy) in 6 of them, by at most 0.8 eV. The larger ones among them had had about 50 to 65 starts on PET-MAD, where later ones have 112."], "first_starts_that_became_something_else_on_PET-MAD": {"Ta(CH3)* + CH2*": 5, "Ta(CH2)* + CH3*": 2}, "formation_energy_eV": {"reaction": "Ta(solid) + 2 CH4(g) → Ta(CH2)(CH3)* + 1.5 H2(g)", "rev-vdW-DF2": 0.65, "r²SCAN+rVV10": 0.66, "optB88-vdW": 0.62, "RPBE": 1.67, "range": "1.05 eV, 117% of their mean size (0.04 eV without RPBE)", "signs": "agree"}, "in_rev-vdW-DF2": {"bonded": "Ta to 2 N and 4 Ta; C to 2 Ta; C to 1 Ta", "bonds_to_the_slab_Å": {"Ta1–N(s)": [1.99, 2.05], "Ta1–Ta(s)": [2.79, 2.85, 3.03, 3.46], "C2–Ta(s)": [2.32, 2.32], "C5–Ta(s)": [2.5]}, "own_bonds_Å": {"Ta1–C2": 2.32, "C2–H3": 1.11, "C2–H4": 1.11, "Ta1–C5": 2.24, "C5–H6": 1.11, "C5–H7": 1.12, "C5–H8": 1.11}, "bader_charge_e": 0.01, "bader_charges_e": {"Ta1": 1.56, "C2": -1.0, "H3": 0.03, "H4": -0.01, "C5": -0.61, "H6": 0.01, "H7": 0.01, "H8": 0.01}, "work_function_eV": {"clean": 4.28, "with_it": 3.63}, "d_band_centre_of_the_bonded_atoms_when_clean_eV": 0.92, "largest_move_of_a_slab_atom_Å": 0.21, "wavenumbers_cm-1": "91 119 152 185 200 282 294 366 377 429 469 504 543 614 681 1198 1249 1303 1369 2732 2866 2874 2917 2945", "poses_and_their_eV_above_it_on_the_structures_mesh": [["Ta to 2 N and 4 Ta; C to 2 Ta; C to 1 Ta", 0.0], ["Ta to 2 N and 4 Ta; C to 2 Ta", 0.02]], "structure_Å": "Ta1 0.00 0.00 0.97; C2 -1.94 1.27 0.83; H3 -1.56 2.11 1.44; H4 -2.70 0.69 1.41; C5 1.99 -0.16 1.98; H6 1.77 -1.06 2.58; H7 3.05 -0.37 1.67; H8 2.05 0.72 2.65; Ta(s) -1.68 0.26 -1.24; Ta(s) 0.31 2.91 -0.88; Ta(s) 0.32 -2.38 -0.88; N(s) 0.38 0.85 -0.85; Ta(s) 2.46 0.18 -0.46; N(s) -1.21 -1.38 0.21; Ta(s) -2.89 2.91 -0.51"}, "doubts": ["Some of these results are doubtful; see the notes after them."], "notes_on_the_results": {"doubts": ["In DFT 2 of its 4 starts didn't stay whole, and the lowest of those became Ta(CH3)(CH)* + H*, so this minimum may be a high and short-lived one, whose energy is no guide to how strongly the face binds it."]}, "run_times": ["a search for a fragment's poses with the learned potential PET-MAD (104 atoms): 802 s on 16 vCPUs (Intel Xeon).", "relaxations with a learned potential, and not DFT (104 atoms): 36 s on one shared H100.", "rev-vdW-DF2 relaxation of a slab, 5 runs (96 to 104 atoms): 72 to 1,068 s each on 16 vCPUs (AMD EPYC, Intel Xeon).", "rev-vdW-DF2 single point on a slab, with a search for lower electronic states, 4 runs (96 to 104 atoms): 51 to 2,121 s each on 16 vCPUs (Intel Xeon).", "r²SCAN+rVV10 single point on a slab, with a search for lower electronic states, 2 runs (96 to 104 atoms): 375 to 514 s each on 16 vCPUs (AMD EPYC, Intel Xeon).", "optB88-vdW single point on a slab, with a search for lower electronic states, 2 runs (96 to 104 atoms): 78 to 297 s each on 16 vCPUs (AMD EPYC, Intel Xeon).", "RPBE single point on a slab, with a search for lower electronic states, 2 runs (96 to 104 atoms): 95 to 153 s each on 16 vCPUs (AMD EPYC, Intel Xeon).", "rev-vdW-DF2 force constants of an adsorbate by finite differences in the DFT code, 2 runs (104 atoms): 1,288 to 2,871 s each on 16 vCPUs (Intel Xeon)."]}